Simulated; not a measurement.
{"formula": "Hf6ZrAl", "space_group": "Amm2", "property": "orbital make-up of the electronic states", "method": {"name": "r²SCAN, with Löwdin's projections of the states", "program": "our DFT code", "known_error": "In our tests on 61 crystals, our DFT code and VASP agreed within 0.05 eV on a centre and 1 point on a share nine times in ten, but another choice of orbitals often changes a share by 10 to 60% of itself, and typically moves a centre by 0.1 eV, or by 0.3 for an early metal's d and 0.7 for a metal's p."}, "notes": ["Our DFT code projects the states on free atoms' orbitals, made orthogonal by Löwdin's method, and our own script averages over energy, so counts and shares are approximate.", "A shell's centre is the mean energy of the middle 80% of its filled states, over all its element's atoms, and its marks are the means around their 10% and 90% points. Its count includes its share of the bonds, so a formally empty shell has one too.", "Energies are from the Fermi level, and states are counted down to −17 eV. A shell may have gaps between its marks, so its centre is a mean and needn't be a level. Weight in a distant band can pull a mark far out, and the centre too.", "Densities of states are of both spins, and are converged to about 5%, except beside narrow peaks and in dips. Those at the Fermi level are averaged over about 0.1 eV, so beside a steep edge they take in its tail.", "The rest of the states lies in shells that aren't named, such as most elements' outer s, or in no orbital, as between the atoms. Most metals' empty p shells aren't projected on, so their neighbours' counts and shares take in part of that weight.", "These states are calculated without spin–orbit coupling, which would split Hf 5d."], "values": {"filled_shells": {"Hf 5d": {"electrons_per_atom": 3.0, "centre_eV": -1.56, "lower_mark_eV": -3.5, "upper_mark_eV": -0.3}, "Zr 4d": {"electrons_per_atom": 3.2, "centre_eV": -1.51, "lower_mark_eV": -3.5, "upper_mark_eV": -0.3}, "Al 3p": {"electrons_per_atom": 2.5, "centre_eV": -2.38, "lower_mark_eV": -4.7, "upper_mark_eV": -0.5}}, "states_at_the_fermi_level_per_eV_per_atom": 0.9, "mean_states_per_eV_per_atom_in_ranges_from_the_fermi_level": {"−1.5 to 0 eV": 1.07, "−0.3 to 0 eV": 1.05, "0 to 0.3 eV": 1.0, "0 to 1.5 eV": 0.93}, "shares_at_the_fermi_level_percent": {"Hf 5d": 72, "Zr 4d": 12, "Al 3p": 4, "the rest": 12}, "states_at_the_fermi_level_per_eV_per_atom_of_its_element": {"Hf 5d": 0.87, "Zr 4d": 0.84, "Al 3p": 0.28}}, "structure": {"cell": {"a": 4.273, "b": 8.918, "c": 9.037}, "sites": [["Hf", "2a", 0, 0, 0], ["Hf", "2b", 0.5, 0, 0.2479], ["Hf", "4d", 0, 0.2441, 0.7501], ["Hf", "4e", 0.5, 0.2482, 0.0013], ["Zr", "2a", 0, 0, 0.5025], ["Al", "2b", 0.5, 0, 0.7518]], "relaxed_in": "r²SCAN", "starting_structure": "a calculated one from the Alexandria database"}, "ground_state": {"method": "r²SCAN", "program": "our DFT code", "energy_above_hull_meV_per_atom": 74, "magnetic_order": "none"}, "notes_on_the_results": {"notes": ["Within 1.5 eV of the Fermi level the density of states, per eV and atom and averaged over about 0.1 eV, is highest (1.34) at −0.60 eV. It stays above half of that from −2.43 to +1.23 eV, which reaches beyond those 1.5 eV. Within 1.5 eV of the Fermi level it is lowest (0.53) at +1.35 eV."]}, "run_times": {"this_property": ["Our DFT code, r²SCAN single point with density of states (8 atoms, 288 k-points, 1,815-point k-mesh for the density of states): 2.0 min on 16 vCPUs (Intel Xeon)."]}}